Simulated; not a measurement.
{"formula": "Y2Ag2Te3Se", "space_group": "Cm", "property": "band gap under pressure", "method": {"name": "r²SCAN+rVV10, from cells of slightly less and more volume with the shape and atoms relaxed, at 0 K", "program": "dft", "known_error": "In our tests of r²SCAN on nine mostly stiff crystals without moments, the gap's dE/d ln V was on average 1.0 eV from the measured one and its dE/dP 7 meV per GPa, though a soft crystal's error per GPa can be many times that."}, "notes": ["The slopes leave out spin–orbit coupling, which can change them.", "The remaining notes are on the crystal's structure and ground state.", "r²SCAN+rVV10 puts Cu's and Ag's filled d levels too high, so such a compound's gap is typically 0.6 to 1.1 eV too narrow, and can close."], "caution": "Some of these results are doubtful; see the notes after them.", "values": {"gap_slope_with_pressure_meV_per_GPa": -18.7, "gap_slope_with_log_volume_eV": 0.94, "least_direct_gap_slope_with_log_volume_eV": 0.94, "hydrostatic_bulk_modulus_GPa": 50.5}, "structure": {"cell": {"a": 9.727, "b": 10.187, "c": 4.517, "beta": 90.65}, "sites": [["Ag", "4b", 0, 0.2469, 0], ["Y", "2a", 0.2513, 0, 0.184], ["Y", "2a", 0.7235, 0, 0.7722], ["Te", "2a", 0.9422, 0, 0.2703], ["Te", "4b", 0.2483, 0.2047, 0.6934], ["Se", "2a", 0.5408, 0, 0.2542]], "relaxed_in": "r²SCAN+rVV10", "starting_structure": "a calculated one from the Open Quantum Materials Database"}, "ground_state": {"method": "r²SCAN+rVV10", "program": "dft", "energy_above_hull_meV_per_atom": 26, "band_gap_eV": 0.94, "band_gap_with_spin_orbit_eV": 0.88, "magnetic_order": "none"}, "notes_on_the_results": {"notes": ["With 2% less and more volume (steps of 0.02 in ln V), and the shape and atoms relaxed, the pressure changes by +1.04 and −0.98 GPa, which is a bulk modulus of 50.5 GPa. Each 1% of volume changes a by 0.32%, b by 0.32% and c by 0.36%, and the angles too.", "The r²SCAN+rVV10 gap changes by −20 meV when squeezed and by +18 meV when stretched, so dE/d ln V is 0.94 eV and dE/dP is −18.7 meV per GPa.", "The gap stays direct, so the least direct gap has nearly the same slope.", "A slope of under 1 eV in the volume is within the method's error, so even its sign is unsure."]}, "run_times": {"this_property": ["r²SCAN+rVV10 relaxation in a fixed cell, 7 runs (8 atoms, 168 k-points): from 11 s (1 step) to 25 s (5 steps) on 16 vCPUs (AMD EPYC), summing to 2.1 min.", "r²SCAN+rVV10 single point with band energies, 2 runs (8 atoms, 120 k-points): 8 s (bands at 39 k-points) and 12 s (bands at 60 k-points) on 16 vCPUs (AMD EPYC).", "r²SCAN+rVV10 single point with band energies (8 atoms, 120 k-points, bands at 39 k-points): 24 s on 4 vCPUs (AMD EPYC).", "Together these used 40 vCPU-minutes."]}}